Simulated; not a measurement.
{"formula": "InGa2AlS6", "space_group": "C2/c", "property": "Seebeck coefficient against doping and temperature", "of": {"carriers": "holes"}, "method": {"name": "Boltzmann equation at a constant relaxation time, on r²SCAN's bands with spin–orbit coupling", "program": "The DFT code and BoltzTraP2 26.3.1", "known_error": "In our only tests with gaps over 1 eV in r²SCAN, on three oxides and TiCoSb, whose gaps reach 2.2 eV, it fell short of all 14 measured coefficients, typically by a third."}, "notes": ["BoltzTraP2 interpolated the bands from 376 k-points that symmetry leaves distinct, and misses further points near the edges by about 2 meV.", "Each mass is that of one parabolic band with as many holes and the same conductivity or Seebeck coefficient.", "The values without an axis are for grains of all orientations side by side. In so low a symmetry the axes are the conductivity's principal ones, which are found anew at each doping and temperature.", "While one sign of carrier conducts, the coefficient depends on how the relaxation time changes with energy, and not on its length. The second set of values has scattering in proportion to the density of states, which in doped crystals missed measurements by more, nearly always falling short, and sometimes had the wrong sign.", "The highest power factor is sought among the dopings of 10¹⁷ to 10²¹ per cm³ that give the coefficient the carriers' own sign, and leave the Fermi level within 0.5 eV of the gap.", "Doping only moves the Fermi level in the static crystal's bands, which is crude at 10²¹ per cm³. Phonon drag and polarons are left out, and whether the crystal can be so doped or so heated isn't calculated.", "The remaining notes are on the crystal's structure and ground state.", "The gap in r²SCAN is typically 20 to 30% too narrow, by our tests."], "caution": "Some of these results are doubtful; see the notes after them.", "structure": {"cell": {"a": 11.957, "b": 10.953, "c": 6.369, "beta": 102.04}, "sites": [["In", "4e", 0, 0.2326, 0.25], ["Ga", "8f", 0.192, 0.0935, 0.8027], ["Al", "4e", 0, 0.5976, 0.25], ["S", "8f", 0.1085, 0.4213, 0.1141], ["S", "8f", 0.1273, 0.2663, 0.6228], ["S", "8f", 0.1314, 0.0768, 0.1133]], "relaxed_in": "r²SCAN", "starting_structure": "a calculated one from the Alexandria database"}, "values": {"net_doping_per_cm3": [1e+18, 1e+19, 1e+20, 1e+21], "seebeck_coefficient_microvolt_per_K": {"300 K": [674, 476, 281, 100], "600 K": [735, 537, 339, 140], "900 K": [764, 566, 367, 168]}, "seebeck_coefficient_with_scattering_by_density_of_states_microvolt_per_K": {"300 K": [612, 414, 225, 83], "600 K": [709, 511, 315, 131], "900 K": [750, 554, 356, 163]}, "seebeck_coefficient_by_axis_microvolt_per_K": {"best conducting": {"300 K": [674, 476, 281, 101], "600 K": [734, 536, 338, 138], "900 K": [762, 563, 365, 164]}, "second": {"300 K": [662, 464, 267, 85], "600 K": [731, 533, 335, 143], "900 K": [772, 574, 376, 182]}, "third": {"300 K": [693, 495, 299, 115], "600 K": [749, 551, 352, 151], "900 K": [771, 573, 374, 172]}}, "conductivity_over_relaxation_time_1e18_per_ohm_m_s": {"300 K": [0.022, 0.22, 2.2, 17], "600 K": [0.016, 0.16, 1.6, 14], "900 K": [0.013, 0.13, 1.3, 11]}, "conductivity_over_relaxation_time_by_axis_1e18_per_ohm_m_s": {"best conducting": {"300 K": [0.051, 0.51, 4.9, 40], "600 K": [0.037, 0.37, 3.6, 31], "900 K": [0.029, 0.29, 2.8, 25]}, "second": {"300 K": [0.01, 0.1, 0.96, 6.8], "600 K": [0.0066, 0.066, 0.65, 5.4], "900 K": [0.0053, 0.053, 0.52, 4.7]}, "third": {"300 K": [0.0063, 0.063, 0.62, 5.6], "600 K": [0.0052, 0.052, 0.51, 4.7], "900 K": [0.0043, 0.043, 0.43, 3.9]}}, "undoped_seebeck_coefficient_microvolt_per_K": {"900 K": -721}, "undoped_seebeck_coefficient_with_scattering_by_density_of_states_microvolt_per_K": {"900 K": -931}, "undoped_seebeck_coefficient_by_axis_microvolt_per_K": {"best conducting": {"900 K": -422}, "second": {"900 K": -934}, "third": {"900 K": -908}}, "undoped_conductivity_over_relaxation_time_1e18_per_ohm_m_s": {"900 K": 0.00024}, "undoped_conductivity_over_relaxation_time_by_axis_1e18_per_ohm_m_s": {"best conducting": {"900 K": 0.00029}, "second": {"900 K": 0.00024}, "third": {"900 K": 0.00019}}, "undoped_carriers_of_each_sign_per_cm3": {"900 K": 3000000000000000.0}, "fermi_level_below_the_valence_band_top_eV": {"300 K": [-0.14, -0.08, -0.02, 0.07], "600 K": [-0.34, -0.22, -0.1, 0.04], "900 K": [-0.55, -0.38, -0.2, 0.0]}, "conductivity_mass_in_electron_masses": {"300 K": [1.3, 1.3, 1.3, 1.6], "600 K": [1.7, 1.7, 1.8, 2.1], "900 K": [2.2, 2.2, 2.2, 2.5]}, "seebeck_mass_in_electron_masses": {"300 K": [4.1, 4.1, 4.1, 3.6], "600 K": [3.3, 3.3, 3.2, 2.8], "900 K": [2.7, 2.7, 2.7, 2.4]}, "highest_power_factor_over_relaxation_time_1e10_W_per_m_K2_s": {"300 K": 23, "600 K": 30, "900 K": 32}, "doping_at_that_power_factor_per_cm3": {"300 K": 4e+20, "600 K": 6e+20, "900 K": 7e+20}, "seebeck_coefficient_at_that_power_factor_microvolt_per_K": {"300 K": 170, "600 K": 190, "900 K": 194}, "gap_of_these_bands_eV": 1.75}, "ground_state": {"method": "r²SCAN", "program": "dft", "energy_above_hull_meV_per_atom": 43, "magnetic_order": "none"}, "notes_on_the_results": {"notes": ["The bands have a gap of 1.75 eV, against a gap of 1.75 eV without spin–orbit coupling.", "Within 0.3 eV of their top, the valence bands have maxima at Γ (one valley), at a point near k = (0.79, 0, −0.17) (2 valleys, 0.01 eV lower) and at the zone-boundary point k = (1, 0, −0.5) (one valley, 0.09 eV lower). Here k is in the reciprocal axes of the conventional cell. Valleys with a barrier of under 15 meV between them count as one.", "The undoped values hang on the gap, and the coefficient above all on the assumption that electrons and holes have the same relaxation time. At 900 K they hold only for a perfect crystal, since a real one's defects can outnumber so few carriers. At 900 K the coefficient can be tens of μV/K off, since the sums count no state over 18 kT from the Fermi level. At 300 and 600 K the gap is too wide for the sums to give them."]}, "run_times": {"this_property": ["r²SCAN+SOC single point with band energies, 3 runs (20 atoms, 30 k-points): from 70 s (bands at 34 k-points) to 2.5 min (bands at 191 k-points) on 16 vCPUs (Intel Xeon), summing to 5.9 min.", "BoltzTraP2, band interpolation and Boltzmann transport (20 atoms, 12 bands, 376 irreducible k-points): 2 s on 4 vCPUs (AMD EPYC).", "BoltzTraP2, band interpolation and search for valleys (20 atoms, 12 bands, 376 irreducible k-points): 2 s on 4 vCPUs (AMD EPYC).", "Together these used 94 vCPU-minutes."]}}